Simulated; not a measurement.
{"title": "A matched pair for the selective deposition of HfO₂: Hf(NMe₂)₄, with AcOH as the inhibitor, on TiSi₂(001) and on HfO₂", "precursor": "Hf(NMe₂)₄ [tetrakis(dimethylamido)hafnium]", "inhibitor": "AcOH [acetic acid]", "co-reactant": "H₂O [water]", "series": ["Selective deposition: Hf(NMe₂)₄ [tetrakis(dimethylamido)hafnium], after AcOH [acetic acid], on two surfaces. The first is each member in turn, and the second is amorphous HfO₂ with 6.7 OH per nm²", "Selective deposition: Hf(NMe₂)₄ [tetrakis(dimethylamido)hafnium], after each inhibitor, on two surfaces. The first is bare C54-TiSi₂(001), and the second is amorphous HfO₂ with 6.7 OH per nm²"], "method": "Plane-wave PAW DFT, on periodic slabs. Learned potentials quenched any glass and proposed the poses and paths, and r²SCAN+rVV10 refined the lowest, so it gives the structures, bond lengths and charges. The other functionals' energies are single points on those structures, with hybrids only where the slab has a gap. A lower pose or path may exist, and only a few sorts of first reaction were searched. On a layer those were up to three sorts at what is left of the surface, and one attack on the inhibitor.", "known_errors": "Such calculations failed our test of whether they predict a measured selectivity. A kinetic rule, which we fixed beforehand, turned their energies into a call of growth on one surface, on the other, or with no selectivity. It was right for 22 of 50 published cases (44%), where always saying “no selectivity” is right for 25. Of the 25 selective cases it got 6 and had 3 backwards, and it called 9 of the other 25 selective. Where all the functionals agreed it was right for 19 of 38. On 24 further cases it got 11, as does that same guess. This tests the slabs, the energies and that rule together, and says nothing of any one energy's accuracy. The simpler comparisons of rates that are given here weren't tested themselves, and neither they nor the methods' agreement should be read as a forecast of whether or where a film grows. Each surface is one small, ideal patch, which is taken to stay as it is. A rate is that of the most reactive site that was found, however scarce, so a face with few such sites can seem as reactive as one with many. Steps, grain boundaries, dirt, later reactions, the precursor's decomposition in the gas and the growth of nuclei are left out, so a ratio of first steps' rates isn't a film's selectivity. This method's transition states missed our check against measurements: r²SCAN+rVV10 put 18 of 19, mostly of small molecules on silicon and metals, lower against the gas than experiments do, and was off by 0.38 eV on average (76% of their mean size, or 3.7 decades in a rate at 250 °C), and rev-vdW-DF2 by 0.30 eV (59%). A second check judged r²SCAN+rVV10's mean errors by pass marks that we fixed beforehand. Its measurements are mostly of small molecules, and its desorptions mostly of weakly bound ones, near 200 K. The 55 free-energy barriers to desorption from metals were 22% off, mostly too high, which passes, but is no better than guessing one value for all (rev-vdW-DF2 was 30% off, mostly too low, and misses). Without Au and Ag r²SCAN+rVV10's error is 32%, which would miss. The 31 on bare oxides and graphite were 18% off, which passes (rev-vdW-DF2 was 29% off, and misses). The 20 prefactors of desorption were 1.5 decades off, mostly too high, which only just passes, but is no better than guessing one value for all. The 16 free-energy barriers to a first reaction on metals were 26% off, mostly too low, which misses (rev-vdW-DF2 was 26% off, mostly too low, and misses). The 14 free-energy barriers to a layer's decomposition on metals were 51% off, mostly too high, which misses, and is no better than guessing one value for all (rev-vdW-DF2 was 50% off, and misses). The worst was four times too high, in a perfect layer that left its fragments no free site, and 3 more layers gave no value. The 10 chances that a precursor reacts at a collision were 4.2 decades off, too high in 8, which misses, and is no better than guessing one value for all (rev-vdW-DF2 was 4.0 decades off, too high in 8, and misses). About half of those references are our estimates from the dose that saturates a face, whereas the calculation is for its best site. The 12 chances that H₂ or CH₄ reacts at a collision with a metal were 1.6 decades off, too high in 12, which passes (rev-vdW-DF2 was 1.0 decades off, too high in 10, and passes). The 43 full layers' densities were 27% off, which misses. On metals the outcome was right for 42 of 43 molecules that react on heating, and 18 of 27 that leave whole, which misses. Another 5 of its slowest cases hadn't ended. No rate was checked for a precursor of Mo, Ru or Hf, on a native oxide, or for any precursor on a layer. The TiSi₂(001) slab isn't in its lowest form. The values here count from the slab as it was prepared, unless they say otherwise. We didn't test whether a state has taken a lower form.", "definitions": "Energies are electronic ones, in eV, with no zero-point term. A binding energy, a top and a reaction energy count from the surface and the molecule apart, and are negative where they lie lower. A reaction's top is its highest saddle, or what stands in for one, and its products may lie higher still. Its barrier is that top above the whole molecule's bound state, as it's given. No barrier was searched between that state and the gas or a path's start, so the desorption barrier is taken as the binding's size. A reaction's values are those of the site where its path was followed, and its product may lie lower at another. A table of the fastest reaction's rates takes each method's own fastest at each temperature. But on a layer each reaction's way in from the gas was followed too, and gives the top where it's the harder step. A layer's loss counts from the intact layer, with any co-reactant apart. It's that of one of the better-held molecules, so a weaker one may go sooner, and the last ones later. A method that has no value for it is given r²SCAN+rVV10's in the fates. Those and the uptakes are a freshly dosed layer's, before any co-reactant. A star marks what is bound to the surface, and ·H a molecule or ligand that has taken up a hydrogen.", "rates": {"about": "Rates are by transition-state theory, from each named method's energies on r²SCAN+rVV10's structures, with a value for each temperature. The spread is the range of the methods' logarithms. rev-vdW-DF2 and optB88-vdW are close kin, so their agreement shows little. Gases are ideal, with their translation, rigid rotation, symmetry number and spin. Calculated vibrations are r²SCAN+rVV10's harmonic ones, of the whole molecule and of the surface's light atoms that it engages. A small imaginary one counts as real, and any under 50 cm⁻¹ is raised to that. Estimated vibrations come from a rule of ours, which turns a gas's rigid motions into soft vibrations and is fitted to calculated ones, so their prefactors are only typical ones. On 919 calculated states, most of them outside that fit, it misses the free energy's thermal part by 12% on average (about 13-fold in a rate at 280 °C), and by far more with bulky ligands, so it's shifted to match a like calculated state where there is one. For a bulky precursor that is bonded or reacting on an insulator's layer, that shift instead comes from fits of ours to how tightly its structure is held, made on about 4,000 calculated states. With each face left out in turn, they miss those states' thermal part by 5% on average (about threefold in a rate at 250 °C). They're less sure in the most crowded states, and at a top that is no saddle. On a conductor's layer the same fits are used, and are less sure, since they were made on insulators. They're corrected there by half of their mean miss on the clean face, for that precursor or else for others. Every site is taken to cover 0.2 nm², to match the calculated one, to ignore its neighbours and to trap each molecule that strikes it while it's empty. Desorption follows from that by detailed balance. “At once” marks a constant over kT/h, about 10¹³ s⁻¹, where this theory fails and no spread is given. A reaction's rate is how fast an unreacted site is converted for good, if that were its only reaction. A product can fall back until its by-product leaves, or until a further step uses it up, which is assumed to take a second. Only the time that a site spends unreacted is counted, so a rate can exceed that step's. A reaction with no barrier, whose product lies below the bound molecule, is taken straight from the gas, with no wait as that molecule, so its rate is an upper limit. A layer's group that leaves as a molecule counts as lost only once it's in the gas. An H atom that splits off an arriving molecule on a metal is assumed not to return. The rate includes the wait for a molecule, so it can't exceed the collisions, and methods that all reach that limit may still differ on the barrier. Tunnelling, other conformers and a weakly bound molecule's free gliding are left out, so the spread isn't the whole error. These are single steps on an ideal face, and not rates of growth.", "celsius": [150, 250, 350], "pressures_Pa": {"precursor": 10, "inhibitor": 100, "co-reactant": 100}}, "surfaces": {"TiSi₂(001)": {"is": "bare C54-TiSi₂(001)", "note": "This four-layer slab takes a slight (2×1) distortion, which is calculated and not a measured one.", "work_function_eV": {"r²SCAN+rVV10": 3.84}}, "HfO₂": {"is": "amorphous HfO₂ with 6.7 OH per nm²", "note": "This is one patch of 1.2 nm² of one glass, whose sites differ from each other and from other patches'.", "slab's_band_edges_from_the_vacuum_eV": {"r²SCAN+rVV10": {"highest_filled": -5.69, "lowest_empty": -1.4}, "HSE06-D3(BJ)": {"highest_filled": -6.39, "lowest_empty": -1.07}}}}, "precursor_on_the_clean_surfaces": {"TiSi₂(001)": {"cell": "1.57 nm², 96 atoms before the gas, 3×3 k-points and 510 eV", "whole_molecule": {"held_by": "2 bonds between its N and the face's Ti and 2 bonds between its Hf and the face's Si", "shortest_distances_Å": {"its N to the face's Ti": 2.12, "its Hf to the face's Si": 2.86}, "its_most_stretched_bond": "Hf–N, by 15%", "bader_charge_of_the_bound_molecule_e": -0.24, "binding_energy_eV": {"r²SCAN+rVV10": -3.48, "rev-vdW-DF2": -3.19, "optB88-vdW": -3.33, "spread": "0.29 eV (8%)"}, "vibrations": "calculated", "desorption": {"log10_rate_constant_per_second": {"r²SCAN+rVV10": [-16.4, -8.7, -3.6], "rev-vdW-DF2": [-13.1, -6.0, -1.3], "optB88-vdW": [-14.8, -7.4, -2.4], "spread": [2.7, 2.3]}}}, "fastest_reaction_by_r²SCAN+rVV10_at_250_C": {"equation": "Hf(NMe₂)₄ → C₈H₂₃HfN₄* + H*, by C–H scission", "doubts": ["Some of these results are doubtful; see the notes after them."], "sort": "scission of one of its C–H bonds", "lengths_at_its_top_Å": {"C–H, parting": 1.62}, "bader_charge_of_the_gas's_atoms_at_its_end_e": -1.29, "reaction_energy_eV": {"r²SCAN+rVV10": -2.76, "rev-vdW-DF2": -2.57, "optB88-vdW": -2.61, "spread": "0.19 eV (7%)"}, "vibrations": "calculated", "notes_on_the_results": {"doubts": ["By r²SCAN+rVV10 at 250 °C its H could return within a second, so its rate holds only if that H is carried off.", "Its reaction energy is that of a lower form of the product, to which no way was calculated."]}}, "other_reactions": [{"equation": "Hf(NMe₂)₄ → Hf(NMe₂)₃* + NMe₂*", "doubts": ["Some of these results are doubtful; see the notes after them."], "r²SCAN+rVV10": {"reaction_energy_eV": -3.54}, "notes_on_the_results": {"doubts": ["At 250 °C its product mostly falls back.", "Its reaction energy is that of a lower form of the product, to which no way was calculated."]}}]}, "HfO₂": {"cell": "1.19 nm², 105 atoms before the gas, 1×1 k-points and 540 eV", "doubts": ["Some of these results are doubtful; see the notes after them."], "whole_molecule": {"held_by": "1 bond between its Hf and the face's O, 1 bond between its N and the face's Hf and 1 hydrogen bond between its N and the face's H", "shortest_distances_Å": {"its Hf to the face's O": 2.13, "its N to the face's Hf": 2.33, "its N to the face's H": 1.88}, "its_most_stretched_bond": "Hf–N, by 11%", "bader_charge_of_the_bound_molecule_e": 0.07, "binding_energy_eV": {"r²SCAN+rVV10": -2.19, "rev-vdW-DF2": -1.83, "optB88-vdW": -2.14, "HSE06-D3(BJ)": -2.18, "ωB97M-V": -2.24, "spread": "0.41 eV (19%)"}, "vibrations": "calculated", "desorption": {"log10_rate_constant_per_second": {"r²SCAN+rVV10": [-2.5, 2.2, 5.5], "rev-vdW-DF2": [1.7, 5.7, 8.3], "optB88-vdW": [-1.9, 2.7, 5.9], "HSE06-D3(BJ)": [-2.4, 2.3, 5.5], "ωB97M-V": [-3.2, 1.7, 5.0], "spread": [4.9, 4.0]}}}, "fastest_reaction_by_r²SCAN+rVV10_at_250_C": {"equation": "O–H* + Hf(NMe₂)₄ → O–Hf(NMe₂)₃* + HNMe₂", "doubts": ["Some of these results are doubtful; see the notes after them."], "sort": "exchange of its NMe₂ with the face's O–H", "lengths_at_its_top_Å": {"O–H, parting": 1.1, "H–N, forming": 1.5, "Hf–O, forming": 2.56}, "desorption_barrier_of_the_by_product_eV": {"r²SCAN+rVV10": 1.08, "rev-vdW-DF2": 0.94, "optB88-vdW": 1.08, "HSE06-D3(BJ)": 0.92, "ωB97M-V": 1.17, "spread": "0.25 eV (23%)"}, "vibrations": "calculated and estimated", "notes_on_the_results": {"doubts": ["Another proposed path, which might be lower, came to nothing in DFT."]}}, "other_reactions": [{"equation": "Hf(NMe₂)₄ → HfC₈H₂₄N₄(H)*, with what it took from the face in brackets", "no_result": "DFT followed it, but its top, its product or its rate was unsound, so its values are left out. As calculated it wasn't clearly faster than those that are given, though it might be."}, {"equation": "Hf(NMe₂)₄ → Hf(NMe₂)₃* + NMe₂*", "no_result": "DFT followed it, but its top, its product or its rate was unsound, so its values are left out. As calculated it wasn't clearly faster than those that are given, though it might be."}], "notes_on_the_results": {"doubts": ["The face has rearranged under the bound molecule, in that 1 of its Hf–O bonds parted. The binding includes that, and no barrier to it was searched for."]}}}, "inhibitor_on_the_clean_surfaces": {"TiSi₂(001)": {"cell": "1.57 nm², 96 atoms before the gas, 3×3 k-points and 540 eV", "doubts": ["Some of these results are doubtful; see the notes after them."], "whole_molecule": {"held_by": "1 bond between its O and the face's Si, 1 bond between its C and the face's Si and 2 bonds between its O and the face's Ti", "shortest_distances_Å": {"its O to the face's Si": 1.83, "its C to the face's Si": 1.98, "its O to the face's Ti": 2.15}, "its_most_stretched_bond": "C–O, by 18%", "bader_charge_of_the_bound_molecule_e": -1.53, "binding_energy_eV": {"r²SCAN+rVV10": -2.24, "rev-vdW-DF2": -2.06, "optB88-vdW": -2.1, "spread": "0.18 eV (8%)"}, "vibrations": "calculated", "desorption": {"log10_prefactor_per_second_at_250_C": 19.8, "log10_rate_constant_per_second": {"r²SCAN+rVV10": [-6.2, -1.2, 2.1], "rev-vdW-DF2": [-4.1, 0.5, 3.6], "optB88-vdW": [-4.6, 0.1]}}}, "fastest_reaction_by_r²SCAN+rVV10_at_250_C": {"equation": "AcOH → OAc* + H*, by O–H scission", "doubts": ["Some of these results are doubtful; see the notes after them."], "sort": "scission of its O–H bond", "lengths_at_its_top_Å": {"O–H, parting": 1.35}, "bader_charge_of_the_gas's_atoms_at_its_end_e": -2.76, "reaction_energy_eV": {"r²SCAN+rVV10": -2.86, "rev-vdW-DF2": -2.7, "optB88-vdW": -2.76, "spread": "0.16 eV (6%)"}, "vibrations": "calculated", "log10_prefactor_per_second_at_250_C": 13.0, "notes_on_the_results": {"doubts": ["Its reaction energy is that of a lower form of the product, to which no way was calculated."]}}, "other_reactions": [{"equation": "AcOH → C₂H₃O₂* + H*, by C–H scission", "r²SCAN+rVV10": {"reaction_energy_eV": -0.92}}], "notes_on_the_results": {"doubts": ["The face has rearranged under the bound molecule, in that 3 of its Si–Si bonds parted. The binding includes that, and no barrier to it was searched for."]}}, "HfO₂": {"cell": "1.19 nm², 105 atoms before the gas, 1×1 k-points and 540 eV", "whole_molecule": {"held_by": "1 bond between its O and the face's Hf and 1 hydrogen bond between its H and the face's O", "shortest_distances_Å": {"its O to the face's Hf": 2.34, "its H to the face's O": 1.51}, "its_most_stretched_bond": "O–H, by 7%", "bader_charge_of_the_bound_molecule_e": -0.03, "binding_energy_eV": {"r²SCAN+rVV10": -1.33, "rev-vdW-DF2": -1.14, "optB88-vdW": -1.29, "HSE06-D3(BJ)": -1.31, "ωB97M-V": -1.31, "spread": "0.19 eV (14%)"}, "vibrations": "calculated", "desorption": {"log10_prefactor_per_second_at_250_C": 17.5, "log10_rate_constant_per_second": {"r²SCAN+rVV10": [2.5, 7.3], "rev-vdW-DF2": [4.8, 7.2, 8.9], "optB88-vdW": [3.0, 5.8, 7.7], "HSE06-D3(BJ)": [2.8, 5.6, 7.5], "ωB97M-V": [2.7, 5.6, 7.5]}}}, "fastest_reaction_by_r²SCAN+rVV10_at_250_C": {"equation": "OH* + AcOH → OAc* + H₂O", "sort": "condensation of its O–H with the face's O–H group", "lengths_at_its_top_Å": {"O–H, parting": 1.2, "H–O, forming": 1.23, "Hf–O, forming": 2.49}, "reaction_energy_with_the_by_product_in_the_gas_eV": {"r²SCAN+rVV10": -0.66, "rev-vdW-DF2": -0.55, "optB88-vdW": -0.63, "HSE06-D3(BJ)": -0.63, "ωB97M-V": -0.67, "spread": "0.12 eV (18%)"}, "desorption_barrier_of_the_by_product_eV": {"r²SCAN+rVV10": 0.53, "rev-vdW-DF2": 0.41, "optB88-vdW": 0.46, "HSE06-D3(BJ)": 0.51, "ωB97M-V": 0.46, "spread": "0.12 eV (23%)"}, "vibrations": "calculated and estimated", "log10_prefactor_per_second_at_250_C": 13.1}, "other_reactions": [{"equation": "AcOH → OAc* + H*, by O–H scission", "r²SCAN+rVV10": {"reaction_energy_eV": -1.57}, "notes_on_the_results": {"doubts": ["No barrier was found.", "At 250 °C its product mostly falls back."]}}]}}, "inhibitor_layers": {"TiSi₂(001)": {"form": "a layer of C₂H₃O₂ and H from AcOH, held by O–Ti, O–Si and C–Si bonds (AcOH → C₂H₃O₂* + H*)", "molecules_in_the_cell": 5, "molecules_per_nm2": 3.2, "height_Å": 3.8, "bonds_to_the_face": {"C–Si": {"for_each_molecule": 0.8, "mean_Å": 1.97}, "O–Ti": {"for_each_molecule": 1.8, "mean_Å": 2.03}, "O–Si": {"for_each_molecule": 1.0, "mean_Å": 1.77}}, "share_of_the_face_hidden_from_above": 0.72, "widest_opening_from_above_Å": 2.6, "widest_opening_with_one_missing_Å": 4.4, "energy_of_adding_the_first_eV": {"r²SCAN+rVV10": -2.67, "rev-vdW-DF2": -2.43, "optB88-vdW": -2.54, "spread": "0.24 eV (9%)"}, "loss_by_heat": {"equation": "C₂H₃O₂* → C₂H₃O* + O*", "doubts": ["An acid's layer on a metal may also decompose by C–H scission, which wasn't searched, and so may go far sooner than this.", "Some of these results are doubtful; see the notes after them."], "reaction_energy_eV": {"r²SCAN+rVV10": 0.14, "rev-vdW-DF2": 0.11, "optB88-vdW": 0.07, "spread": "0.07 eV (50%)"}, "vibrations": "estimated", "log10_rate_of_crossing_its_top_per_molecule_per_second": {"r²SCAN+rVV10": [11.3, 11.7, 11.9], "rev-vdW-DF2": [11.6, 11.9, 12.1], "optB88-vdW": [12.1, 12.3, 12.5], "spread": [0.8, 0.6, 0.6]}, "notes_on_the_results": {"doubts": ["Its energy rises all the way to its products, with no transition state. By r²SCAN+rVV10 at 250 °C its product mostly falls back, so its rate of crossing is an upper limit on its decomposing by this path.", "In C₂H₃O₂* → C₂H₃O* + O* nothing was followed to the gas. Its products lie where the path ended, which may be far above their lowest places. So the molecule may decompose nearly as fast as it crosses that top."]}}, "loss_by_H₂O": {"equation": "C₂H₃O₂* + H₂O → AcOH + OH*", "doubts": ["Some of these results are doubtful; see the notes after them."], "note": "In r²SCAN+rVV10 its top is crossed far faster than this, and the rate is set by the escape of what leaves.", "reaction_energy_with_the_by_product_adsorbed_eV": {"r²SCAN+rVV10": -0.4, "rev-vdW-DF2": -0.32, "optB88-vdW": -0.34, "spread": "0.08 eV (20%)"}, "reaction_energy_with_the_by_product_in_the_gas_eV": {"r²SCAN+rVV10": 1.01, "rev-vdW-DF2": 1.01, "optB88-vdW": 1.08, "spread": "0.07 eV (7%)"}, "vibrations": "calculated", "log10_rate_per_molecule_per_second": {"r²SCAN+rVV10": [-5.6, -1.8], "rev-vdW-DF2": [-5.5, -1.7], "optB88-vdW": [-6.4, -4.0, -2.4]}, "notes_on_the_results": {"doubts": ["This is of H₂O's binding. The face has rearranged under the bound molecule, in that 1 of its Ti–H bonds parted. The binding includes that, and no barrier to it was searched for.", "The layer is crowded, in that its weakest molecule gains 0.3 eV less than a lone one in r²SCAN+rVV10. Any one molecule's loss can relieve that, so a fast loss may only thin the layer."]}}}, "HfO₂": {"height_Å": 2.2, "bonds_to_the_face": {"C–Hf": {"for_each_molecule": 0.2, "mean_Å": 2.74}, "O–Hf": {"for_each_molecule": 2.4, "mean_Å": 2.26}}, "share_of_the_face_hidden_from_above": 0.95, "widest_opening_with_one_missing_Å": 1.4, "energy_of_adding_the_first_eV": {"r²SCAN+rVV10": -0.66, "rev-vdW-DF2": -0.55, "optB88-vdW": -0.63, "HSE06-D3(BJ)": -0.63, "ωB97M-V": -0.67, "spread": "0.12 eV (18%)"}, "loss_by_H₂O": {"equation": "C₂H₃O₂* + H₂O → AcOH + OH*", "doubts": ["Where a top has no imaginary vibration, its softest one is taken as the reaction's.", "Some of these results are doubtful; see the notes after them."], "reaction_energy_with_the_by_product_in_the_gas_eV": {"r²SCAN+rVV10": 0.88, "rev-vdW-DF2": 0.72, "optB88-vdW": 0.86, "ωB97M-V": 0.97}, "vibrations": "calculated", "log10_rate_per_molecule_per_second": {"r²SCAN+rVV10": [-5.6, -4.2, -3.2], "rev-vdW-DF2": [-6.4, -4.9, -3.8], "optB88-vdW": [-5.7, -4.3], "HSE06-D3(BJ)": [-6.5, -5.0, -3.9], "ωB97M-V": [-6.0, -4.5, -3.5]}, "notes_on_the_results": {"doubts": ["Another proposed path, which might be lower, came to nothing in DFT.", "Its top has no imaginary vibration among the atoms that were moved, so it's very flat, or needs more of the face to move.", "The layer is crowded, in that its weakest molecule gains 0.8 eV less than a lone one in r²SCAN+rVV10. Any one molecule's loss can relieve that, so a fast loss may only thin the layer."]}}, "notes_on_the_results": {"doubts": ["At 200 °C, with the inhibitor at 100 Pa and what it gives off at 0.1 Pa, this layer's free energy is about 0.3 eV a cell above that of a layer of 7 molecules, by r²SCAN+rVV10 and a lone molecule's thermal terms. So it would fill only with more of the inhibitor, or less of that gas."]}}}, "precursor_on_a_full_layer": {"TiSi₂(001)": {"note": "These take the layer as given, though r²SCAN+rVV10 doesn't show it to stay at 150 or 250 or 350 °C.", "cell": "1.57 nm², with 136 atoms in the slab and its layer, 2×2 k-points and a cutoff of 540 eV", "not_searched": ["The products of scission of its Hf–NMe₂ bond didn't keep their bonds as DFT relaxed them.", "The products of scission of one of its C–H bonds didn't keep their bonds as DFT relaxed them."], "whole_molecule": {"held_by": "no bond or hydrogen bond, going by distances", "shortest_distances_Å": {"its H to the face's Ti": 2.52}, "height_of_its_Hf_above_the_undisturbed_layer's_highest_heavy_atom_Å": 1.0, "bader_charge_of_the_bound_molecule_e": 0.01, "binding_energy_eV": {"r²SCAN+rVV10": -1.02, "rev-vdW-DF2": -0.9, "optB88-vdW": -1.24, "spread": "0.34 eV (33%)"}, "vibrations": "estimated", "desorption": {"log10_prefactor_per_second_at_250_C": 19.1, "log10_rate_constant_per_second": {"r²SCAN+rVV10": [9.5, 11.4, 12.6], "rev-vdW-DF2": [11.0, 12.6, "at once"], "optB88-vdW": [6.9, 9.3, 10.8], "spread": [4.1, null]}}}}, "HfO₂": {"cell": "1.19 nm², with 145 atoms in the slab and its layer, 1×1 k-points and a cutoff of 540 eV", "whole_molecule": {"held_by": "bonding of its Hf to an inhibitor's O", "shortest_distances_Å": {"its Hf to an inhibitor's O": 2.33}, "height_of_its_Hf_above_the_undisturbed_layer's_highest_heavy_atom_Å": 1.8, "bader_charge_of_the_bound_molecule_e": 0.0, "binding_energy_eV": {"r²SCAN+rVV10": -1.04, "rev-vdW-DF2": -0.87, "optB88-vdW": -1.19, "HSE06-D3(BJ)": -1.01, "ωB97M-V": -1.14, "spread": "0.32 eV (31%)"}, "vibrations": "estimated", "desorption": {"log10_prefactor_per_second_at_250_C": 20.9, "log10_rate_constant_per_second": {"r²SCAN+rVV10": [9.7, 11.8, "at once"], "rev-vdW-DF2": [11.7, "at once", "at once"], "optB88-vdW": [7.9, 10.4, 12.1], "HSE06-D3(BJ)": [10.1, 12.2, "at once"], "ωB97M-V": [8.6, 10.9, 12.5], "spread": [3.8, null, null]}}}, "reactions": "The layer leaves no site for exchange of its NMe₂ with the face's O–H. The layer leaves no site for a reaction in which the face's O–H bond parts. The clean face's reaction Hf(NMe₂)₄ → Hf(NMe₂)₃* + NMe₂* wasn't searched here. The products of an attack at the O that anchors the inhibitor, with a ligand going to the face's Hf didn't keep their bonds as DFT relaxed them."}}, "precursor_on_a_layer_with_one_molecule_missing": {"TiSi₂(001)": {"note": "These take the layer as given, though r²SCAN+rVV10 doesn't show it to stay at 150 or 250 or 350 °C.", "cell": "1.57 nm², with 128 atoms in the slab and its layer, 2×2 k-points and a cutoff of 540 eV", "whole_molecule": {"held_by": "bonding of its N to the face's Ti, bonding of its Hf to the face's Si and bonding of its Hf to an inhibitor's H", "shortest_distances_Å": {"its Hf to the face's Si": 2.96, "its N to the face's Ti": 2.15}, "height_of_its_Hf_above_the_undisturbed_layer's_highest_heavy_atom_Å": -1.3, "bader_charge_of_the_bound_molecule_e": -0.04, "binding_energy_eV": {"r²SCAN+rVV10": -2.31, "rev-vdW-DF2": -1.96, "optB88-vdW": -2.25, "spread": "0.35 eV (15%)"}, "vibrations": "estimated", "desorption": {"log10_prefactor_per_second_at_250_C": 25.3, "log10_rate_constant_per_second": {"rev-vdW-DF2": [4.7, 8.6, 11.3], "optB88-vdW": [1.1, 5.8, 8.9]}}}, "fastest_reaction_by_r²SCAN+rVV10_at_250_C": {"equation": "Hf(NMe₂)₄ → C₈H₂₃HfN₄* + H*, by C–H scission", "doubts": ["Some of these results are doubtful; see the notes after them."], "sort": "scission of one of its C–H bonds", "lengths_at_its_top_Å": {"C–H, parting": 2.03}, "vibrations": "estimated", "log10_prefactor_per_second_at_250_C": 13.0, "notes_on_the_results": {"doubts": ["By r²SCAN+rVV10 at 250 °C its H could return within a second, so its rate holds only if that H is carried off.", "Other bonds changed too, or an inhibitor was pushed up, and the energies include that."]}}, "other_reactions": [{"equation": "Hf(NMe₂)₄ → Hf(NMe₂)₃* + NMe₂*", "doubts": ["Some of these results are doubtful; see the notes after them."], "notes_on_the_results": {"doubts": ["It rises to its products, with no saddle.", "At 250 °C its product mostly falls back.", "Other bonds changed too, or an inhibitor was pushed up, and the energies include that."]}}, {"equation": "[C₂H₃O₂]* + Hf(NMe₂)₄ → NMe₂* + [C₂H₃O₂]Hf(NMe₂)₃*, where the inhibitor's group is in square brackets", "doubts": ["Some of these results are doubtful; see the notes after them."], "notes_on_the_results": {"doubts": ["At 250 °C its product mostly falls back.", "Its saddle wasn't followed down to the reactants and the products."]}}]}}, "comparison": {"about": "These are calculated steps on ideal slabs, and no forecast of whether or where a film grows, even where the methods agree. A rule that we built on such steps called 22 of 50 published cases of selective deposition rightly (44%), where always saying “no selectivity” gets 25. What follows comes from the same states as the rates above. The precursor's uptake is how often an empty site gains it for at least a second. Where the bound molecule stays that long, every collision is assumed to count, less any that a calculated saddle before that state turns back. Otherwise it's the collisions times the chance of its likeliest reaction that leaves its central atom there. It has a range where a product can fall back or carry that atom off, or where the whole molecule, if it ignored its neighbours, would fill most sites but leaves within a second, as the further step that uses that state up takes a second or no time. Where r²SCAN+rVV10 has a by-product leave within that second, its calculated exit is the further step, and gives no range. By our own criterion the inhibitor stays where a lone molecule takes the layer's form within 100 s at 100 Pa, and then can't return to the gas within a second. A form that loses an H to a metal, or an acidic one to a bare metallic nitride's N or a metal's adsorbed O (whose hop to the metal is assumed), stays instead unless it's over 0.2 eV uphill in free energy, with that H adsorbed or gone as H₂ at 0.1 Pa, and always where we lack the H's energy. The layer is then taken to be complete, unless heat removes one of its molecules, or takes one over the top of a scission on a metal (other than a β hydrogen's), within a second, which may only thin it, and the precursor then has no rate. Nor has it where a form that wouldn't last crosses such a top, or loses one of two fragments other than H, sooner than it returns to the gas. Otherwise, where no form stays the surface is taken to be clean, though a few molecules may still break there, and where only another form does, whose layer wasn't calculated, the precursor has no rate. A layer is full by our own cut-off on what a further molecule gains, and a missing molecule's site is as it was before the inhibitor came. Further bonds, cross-links and reactions of a molecule's leftover ligands are left out, and only a few sorts of loss were searched. A form that has given off a by-product is assumed not to return, though on a hydroxylated oxide it might, by taking a neighbouring OH's proton.", "the_inhibitor's_fate": {"TiSi₂(001)": {"note": "These leave out a possible way of decomposing, which wasn't searched.", "r²SCAN+rVV10": ["thins or decomposes", "thins or decomposes", "thins or decomposes"], "rev-vdW-DF2": ["thins or decomposes", "thins or decomposes", "thins or decomposes"], "optB88-vdW": ["thins or decomposes", "thins or decomposes", "thins or decomposes"]}, "HfO₂": {"note": "These leave out its decomposition, which has no calculated rate.", "r²SCAN+rVV10": ["stays but may not fill its layer", "stays but may not fill its layer", "stays but may not fill its layer"], "rev-vdW-DF2": ["stays but may not fill its layer", "stays but may not fill its layer", "stays but may not fill its layer"], "optB88-vdW": ["stays", "stays", "stays"], "HSE06-D3(BJ)": ["stays but may not fill its layer", "stays but may not fill its layer", "stays but may not fill its layer"], "ωB97M-V": ["stays but may not fill its layer", "stays but may not fill its layer", "stays"]}}, "log10_of_the_precursor's_uptake_on_TiSi₂(001)_over_that_on_HfO₂": {"without the inhibitor": {"r²SCAN+rVV10": [0.0, 0.0, 0.0], "rev-vdW-DF2": [0.0, 0.0, 0.2], "optB88-vdW": [0.0, 0.0, 0.0], "spread": [0.0, 0.0, 0.2]}}, "at_250_C": {"the inhibitor": "By r²SCAN+rVV10, on TiSi₂(001) the inhibitor thins or decomposes, and on HfO₂ it stays but may not fill its layer. On TiSi₂(001) heat breaks up a better-held molecule of the layer in very roughly 10^-12 s (C₂H₃O₂* → C₂H₃O* + O*, +0.1 eV), though its fragments may rejoin. What that leaves can differ from the calculated gap. On HfO₂ the full layer's free energy is about 0.3 eV a cell above that of 7 of its 8 molecules, with its by-product at 0.1 Pa, so it may not fill. On HfO₂ no rate is given for the layer's loss by heat. The film's own surface is like HfO₂, so in this model further doses of the inhibitor would fare on the film as they do there.", "without the inhibitor": "By r²SCAN+rVV10, on TiSi₂(001) the precursor binds by 3.5 eV and stays, and is assumed to be taken up at every collision, which is an upper limit, as any barrier on its way in is left out. On HfO₂ the precursor is taken up by reacting (O–H* + Hf(NMe₂)₄ → O–Hf(NMe₂)₃* + HNMe₂), at about 10^4 s⁻¹. Its calculated uptake is within tenfold on the two by all 3 methods. It's over 1 s⁻¹ on both by all 3 methods."}}, "run_times": {"about": "Measured hours of all the calculations that this pair draws on, most of which other records share. A card is a GPU.", "programs": ["dft", "dft", "PET-MAD-S 1.6.0", "simple-dftd3 1.7"], "r²SCAN+rVV10": {"core_hours": 1812.21}, "rev-vdW-DF2": {"core_hours": 135.14}, "optB88-vdW": {"core_hours": 130.66}, "HSE06-D3(BJ)": {"core_hours": 7.78, "card_hours": 0.3}, "ωB97M-V": {"core_hours": 29.81, "card_hours": 0.62}, "searches, and other runs": {"core_hours": 714.2, "card_hours": 0.37}}}